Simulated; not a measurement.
{"formula": "CsHgI", "space_group": "P-3m1", "property": "orbital make-up of the electronic states", "method": {"name": "r²SCAN+rVV10, with Löwdin's projections of the states", "program": "our DFT code", "known_error": "In our tests on 61 crystals, our DFT code and VASP agreed within 0.05 eV on a centre and 1 point on a share nine times in ten, but another choice of orbitals often changes a share by 10 to 60% of itself, and typically moves a centre by 0.1 eV, or by 0.3 for an early metal's d and 0.7 for a metal's p."}, "notes": ["Our DFT code projects the states on free atoms' orbitals, made orthogonal by Löwdin's method, and our own script averages over energy, so counts and shares are approximate.", "A shell's centre is the mean energy of the middle 80% of its filled states, over all its element's atoms, and its marks are the means around their 10% and 90% points. Its count includes its share of the bonds, so a formally empty shell has one too.", "Energies are from the valence-band top, and states are counted down to −17 eV. A shell may have gaps between its marks, so its centre is a mean and needn't be a level. Weight in a distant band can pull a mark far out, and the centre too.", "The shares of the highest filled and the lowest empty state are means over any states that are degenerate with them. Those within 0.3 eV can differ, since a flatter band nearby can outweigh that state.", "The empty d shell of Cs isn't projected on, so the other atoms' shares take in part of that weight.", "These states are calculated without spin–orbit coupling, which would split Cs 5p, Hg 5d and I 5p.", "The remaining notes are on the crystal's structure and ground state.", "The gap in r²SCAN+rVV10 is typically 20 to 30% too narrow, by our tests.", "With spin–orbit coupling a gap in r²SCAN+rVV10 is usually too narrow, so it needn't be nearer the real one than the gap without."], "caution": "Some of these results are doubtful; see the notes after them.", "values": {"filled_shells": {"Cs 5p": {"electrons_per_atom": 6.0, "centre_eV": -7.78, "lower_mark_eV": -7.9, "upper_mark_eV": -7.7}, "Hg 5d": {"electrons_per_atom": 10.0, "centre_eV": -5.2, "lower_mark_eV": -5.4, "upper_mark_eV": -5.0}, "I 5p": {"electrons_per_atom": 5.8, "centre_eV": -1.17, "lower_mark_eV": -1.9, "upper_mark_eV": -0.6}}, "shares_within_0.3_eV_of_the_valence_band_top_percent": {"I 5p": 46, "the rest": 53}, "shares_within_0.3_eV_of_the_conduction_band_bottom_percent": {"the rest": 99}, "shares_of_the_highest_filled_state_percent": {"I 5p": 46, "the rest": 53}, "shares_of_the_lowest_empty_state_percent": {"the rest": 100}}, "structure": {"cell": {"a": 6.644, "c": 7.476}, "sites": [["Cs", "2d", "1/3", "2/3", 0.243], ["Hg", "2c", 0, 0, 0.28], ["I", "2d", "1/3", "2/3", 0.7427]], "relaxed_in": "r²SCAN+rVV10", "starting_structure": "a calculated one from the Alexandria database"}, "ground_state": {"method": "r²SCAN+rVV10", "program": "our DFT code", "energy_above_hull_meV_per_atom": 164, "magnetic_order": "none"}, "notes_on_the_results": {"notes": ["The highest energy at which Cs 5p holds most of the states is −7.60 eV, and the next band begins 2.00 eV above that.", "The rest of the states lies in shells that aren't named, such as most elements' outer s, or in no orbital, as between the atoms. At the valence-band top and conduction-band bottom it is so large that the named shells are a poor description. Most metals' empty p shells aren't projected on, so their neighbours' counts and shares take in part of that weight."]}, "run_times": {"this_property": ["Our DFT code, r²SCAN+rVV10 single point with density of states (6 atoms, 100 k-points, 800-point k-mesh for the density of states): 22 s on 16 vCPUs (Intel Xeon)."]}}